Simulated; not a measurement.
{"material": "amorphous Ga₀.₈Hf₀.₂O₁.₆ on GaN", "family": "amorphous insulators on GaN and silicon carbide", "design": {"channel": "GaN", "host": "Ga", "guest": "Hf", "share": 0.2, "nitrogen": 0}, "what": "one cell of amorphous Ga₀.₈Hf₀.₂O₁.₆", "formula": "Ga36Hf9O72", "method": "Quenched from the melt with the learned potential PET-MAD, which also gave the vibrations, and relaxed with its cell in r²SCAN (our DFT code). The gap with vibrations is from one snapshot, so its difference from the gap at rest is noisy. A gap is at Γ. It passes over one filled level for every 20 anions, and up to as many empty ones that are spread over fewer than ten atoms. The optical permittivity is from r²SCAN in VASP.", "check_against_measurements": {"summary": "Barriers for holes were compared with 18 photoemission values from three groups, mostly of simple oxides on GaN. A change of insulator within one group's values was 0.63 eV off, against 1.03 eV for predicting no change, but among the metal oxides alone it was hardly better than predicting no change. Barriers for electrons failed the same check (1.6 eV off, no better than no change), and oxynitrides, the interface's own dipole and the other properties are unchecked.", "properties": {"barrier for holes": {"bar": "missed, with an error in a change of 0.63 eV, where 0.5 was allowed and predicting no change gives 1.03", "least_change_taken_as_resolved": "0.65 eV"}}, "failed": {"barrier for electrons": "an error in a change of 1.63 eV, against a bar of 0.50 and 1.60 for predicting no change"}}, "known_limit": "Against 12 measured cases on GaN and SiC, ten of this method's conduction edges were within about 0.8 eV, as often high as low. MgO's was about 3 eV too low, and that of an oxide of Al and Ti 1.5 eV too high. So a change in the barrier for electrons between insulators was no better than predicting none.", "caveats": ["By our own rule, a cell is partly crystallised if its cations' strongest Bragg peak is over half a perfect crystal's. Glassy ones have 0.15 to 0.4 of it, and some lie between.", "The hybrid's gaps of these glasses can miss those of real films by about 2 eV either way. Silica's is 9.9 eV against a measured 8.9 (Afanas'ev and Stesmans, 2000), and MgO's barriers on GaN are 2.3 eV for holes and 0.1 for electrons, against a measured 1.2 and 2.8 (Supardan and colleagues, 2019)."], "quench_ps": 14.4, "partly_crystallised": false, "density_g_cm3": 6.096, "optical_permittivity_zz": 3.611, "gap_ev": {"r2scan": 2.966, "hse06": 4.11, "dielectric_dependent_pbe0": 5.12, "dielectric_dependent_pbe0_with_vibrations": 4.908}, "cations": {"Ga": {"anions_around": 4.417, "median_bond_angstrom": 1.882}, "Hf": {"anions_around": 6.556, "median_bond_angstrom": 2.115}}, "largest_force_left_ev_angstrom": 0.019, "structure_from_learned_potential": {"lattice_angstrom": [[11.302, 0.0, 0.0], [0.0, 11.302, 0.0], [0.0, 0.0, 11.302]], "sites_fractional": [["O", 0.3606, 0.9088, 0.9176], ["O", 0.3106, 0.4163, 0.7438], ["O", 0.1577, 0.8549, 0.0716], ["O", 0.3646, 0.678, 0.9207], ["O", 0.5313, 0.1183, 0.3629], ["O", 0.0182, 0.9058, 0.4977], ["O", 0.974, 0.4219, 0.0323], ["Ga", 0.5116, 0.9211, 0.0871], ["O", 0.6846, 0.5573, 0.6165], ["O", 0.9721, 0.9169, 0.906], ["O", 0.114, 0.1656, 0.2088], ["O", 0.5164, 0.285, 0.2017], ["O", 0.4053, 0.2644, 0.5516], ["O", 0.9494, 0.5209, 0.2431], ["Ga", 0.3591, 0.5375, 0.0168], ["O", 0.3374, 0.3912, 0.379], ["Ga", 0.3345, 0.6742, 0.535], ["Ga", 0.6233, 0.0353, 0.7012], ["O", 0.0809, 0.7922, 0.7084], ["Hf", 0.5089, 0.2872, 0.4049], ["O", 0.8089, 0.7523, 0.8629], ["Ga", 0.1743, 0.4391, 0.8249], ["Hf", 0.0873, 0.787, 0.3718], ["Ga", 0.0323, 0.524, 0.3845], ["Ga", 0.7421, 0.6289, 0.7732], ["O", 0.9535, 0.1865, 0.0189], ["Ga", 0.7188, 0.8695, 0.9347], ["O", 0.3644, 0.1736, 0.803], ["O", 0.8787, 0.6661, 0.6761], ["Ga", 0.673, 0.1427, 0.0219], ["Ga", 0.9216, 0.0723, 0.9091], ["Ga", 0.8718, 0.4018, 0.1622], ["O", 0.7431, 0.1381, 0.1693], ["O", 0.0464, 0.5315, 0.7848], ["Hf", 0.8415, 0.9564, 0.5158], ["Hf", 0.475, 0.7911, 0.8256], ["Ga", 0.9141, 0.1311, 0.1708], ["O", 0.7615, 0.033, 0.9408], ["O", 0.8165, 0.3541, 0.6801], ["O", 0.5576, 0.3804, 0.7445], ["Ga", 0.938, 0.5304, 0.9142], ["O", 0.4425, 0.8874, 0.4004], ["Ga", 0.155, 0.9142, 0.6005], ["O", 0.8464, 0.9377, 0.6887], ["O", 0.264, 0.0277, 0.5131], ["Ga", 0.4873, 0.7708, 0.2898], ["O", 0.1243, 0.2856, 0.8566], ["O", 0.6651, 0.2964, 0.9704], ["O", 0.798, 0.8344, 0.085], ["Ga", 0.334, 0.1342, 0.6278], ["Ga", 0.3148, 0.9854, 0.3625], ["Ga", 0.1619, 0.0094, 0.1527], ["Ga", 0.5301, 0.5299, 0.68], ["O", 0.3925, 0.6615, 0.3712], ["O", 0.4328, 0.7777, 0.6382], ["O", 0.5743, 0.8108, 0.9867], ["O", 0.9944, 0.6425, 0.4899], ["Ga", 0.7361, 0.4127, 0.5473], ["O", 0.1813, 0.9138, 0.2975], ["O", 0.1965, 0.5626, 0.5867], ["Ga", 0.8342, 0.1911, 0.6582], ["Ga", 0.4114, 0.1767, 0.1409], ["O", 0.6593, 0.29, 0.4893], ["O", 0.2171, 0.7868, 0.5077], ["O", 0.4611, 0.0288, 0.6537], ["O", 0.1761, 0.0846, 0.9958], ["Ga", 0.497, 0.9067, 0.5504], ["Ga", 0.6834, 0.5344, 0.3033], ["O", 0.1381, 0.6243, 0.3058], ["O", 0.7837, 0.4985, 0.8667], ["O", 0.6124, 0.9053, 0.7964], ["O", 0.7989, 0.5122, 0.4258], ["O", 0.0945, 0.3828, 0.4386], ["Hf", 0.27, 0.3968, 0.5497], ["O", 0.4642, 0.4232, 0.9547], ["Ga", 0.5669, 0.3966, 0.0887], ["O", 0.6398, 0.6915, 0.2778], ["Ga", 0.9286, 0.8274, 0.7676], ["O", 0.4155, 0.5309, 0.5709], ["O", 0.5568, 0.4625, 0.3668], ["Hf", 0.1424, 0.2686, 0.0393], ["O", 0.9526, 0.1445, 0.7641], ["O", 0.2048, 0.4636, 0.9829], ["O", 0.9176, 0.2752, 0.2576], ["Hf", 0.1049, 0.5497, 0.1328], ["O", 0.1904, 0.0313, 0.7323], ["Ga", 0.4196, 0.3254, 0.8306], ["O", 0.002, 0.6517, 0.0122], ["O", 0.6089, 0.9132, 0.2235], ["Ga", 0.8255, 0.6491, 0.5212], ["O", 0.6968, 0.1702, 0.7477], ["Ga", 0.2829, 0.0462, 0.8798], ["O", 0.7155, 0.4527, 0.1625], ["O", 0.189, 0.2451, 0.6137], ["O", 0.6535, 0.9603, 0.5538], ["O", 0.9868, 0.9878, 0.1501], ["O", 0.9507, 0.7783, 0.2501], ["O", 0.7914, 0.7834, 0.4444], ["Ga", 0.4109, 0.5152, 0.3039], ["Ga", 0.6584, 0.0611, 0.2899], ["Ga", 0.7046, 0.3462, 0.8138], ["Ga", 0.0618, 0.6377, 0.6499], ["O", 0.4645, 0.5234, 0.1501], ["Ga", 0.2948, 0.7773, 0.0399], ["O", 0.3162, 0.2578, 0.0435], ["O", 0.7957, 0.9837, 0.3348], ["Hf", 0.7722, 0.8206, 0.2627], ["O", 0.3283, 0.0595, 0.216], ["O", 0.8693, 0.1285, 0.5197], ["O", 0.4029, 0.8246, 0.158], ["Hf", 0.9778, 0.8274, 0.0643], ["Ga", 0.0801, 0.2912, 0.3045], ["O", 0.5753, 0.6415, 0.7934], ["O", 0.1478, 0.3862, 0.1881], ["Ga", 0.1068, 0.1797, 0.7344], ["O", 0.5209, 0.0801, 0.0496], ["O", 0.2595, 0.6333, 0.1159]]}, "structure_after_r2scan": {"lattice_angstrom": [[11.211, -0.17, -0.022], [-0.17, 11.393, -0.035], [-0.022, -0.035, 11.238]], "sites_fractional": [["O", 0.3564, 0.9061, 0.9133], ["O", 0.3116, 0.4165, 0.745], ["O", 0.1558, 0.8539, 0.0721], ["O", 0.3615, 0.6768, 0.9201], ["O", 0.5288, 0.1171, 0.3621], ["O", 0.0195, 0.9047, 0.4985], ["O", 0.9703, 0.4201, 0.0312], ["Ga", 0.511, 0.9216, 0.0866], ["O", 0.6822, 0.556, 0.6188], ["O", 0.9722, 0.9182, 0.9063], ["O", 0.1188, 0.1674, 0.2101], ["O", 0.5168, 0.2849, 0.2001], ["O", 0.4072, 0.2662, 0.5497], ["O", 0.95, 0.5156, 0.2454], ["Ga", 0.3607, 0.54, 0.0189], ["O", 0.3359, 0.3877, 0.3776], ["Ga", 0.3329, 0.6728, 0.5346], ["Ga", 0.6246, 0.0359, 0.7035], ["O", 0.0843, 0.7912, 0.711], ["Hf", 0.5096, 0.2863, 0.4016], ["O", 0.8068, 0.7532, 0.8658], ["Ga", 0.1737, 0.4389, 0.8249], ["Hf", 0.0869, 0.7869, 0.3717], ["Ga", 0.0323, 0.5244, 0.3884], ["Ga", 0.739, 0.6284, 0.7762], ["O", 0.9573, 0.1835, 0.0203], ["Ga", 0.7178, 0.8705, 0.9341], ["O", 0.3629, 0.1729, 0.8012], ["O", 0.879, 0.6672, 0.6797], ["Ga", 0.674, 0.1435, 0.0197], ["Ga", 0.9224, 0.0713, 0.9072], ["Ga", 0.8698, 0.3966, 0.163], ["O", 0.7426, 0.1363, 0.1688], ["O", 0.0467, 0.53, 0.7857], ["Hf", 0.8445, 0.9592, 0.5181], ["Hf", 0.472, 0.7894, 0.8237], ["Ga", 0.9145, 0.1272, 0.172], ["O", 0.7607, 0.0337, 0.9396], ["O", 0.817, 0.358, 0.6775], ["O", 0.5552, 0.3778, 0.744], ["Ga", 0.9364, 0.5281, 0.9144], ["O", 0.4416, 0.8864, 0.4002], ["Ga", 0.1574, 0.9129, 0.601], ["O", 0.8495, 0.935, 0.69], ["O", 0.2679, 0.027, 0.5133], ["Ga", 0.4853, 0.7715, 0.2883], ["O", 0.127, 0.2839, 0.8564], ["O", 0.6633, 0.2955, 0.9698], ["O", 0.7955, 0.8382, 0.0858], ["Ga", 0.3386, 0.1357, 0.6266], ["Ga", 0.3198, 0.9876, 0.3613], ["Ga", 0.1618, 0.0096, 0.154], ["Ga", 0.5257, 0.5261, 0.6828], ["O", 0.3936, 0.6601, 0.3722], ["O", 0.4313, 0.7784, 0.6377], ["O", 0.5713, 0.8116, 0.9866], ["O", 0.9948, 0.6434, 0.4926], ["Ga", 0.7339, 0.4162, 0.5462], ["O", 0.1814, 0.9157, 0.2992], ["O", 0.1963, 0.5618, 0.5875], ["Ga", 0.8362, 0.1978, 0.6563], ["Ga", 0.4121, 0.1754, 0.1344], ["O", 0.6635, 0.2898, 0.483], ["O", 0.2168, 0.7852, 0.5086], ["O", 0.4624, 0.0295, 0.6541], ["O", 0.1783, 0.0839, 0.9967], ["Ga", 0.4969, 0.9079, 0.5508], ["Ga", 0.6837, 0.5377, 0.302], ["O", 0.1374, 0.6262, 0.3065], ["O", 0.7805, 0.4981, 0.8664], ["O", 0.6122, 0.9044, 0.7947], ["O", 0.7979, 0.5173, 0.4263], ["O", 0.0947, 0.3851, 0.44], ["Hf", 0.2694, 0.3954, 0.5485], ["O", 0.4675, 0.4304, 0.9535], ["Ga", 0.5659, 0.3985, 0.0881], ["O", 0.6387, 0.692, 0.2766], ["Ga", 0.9299, 0.8253, 0.7673], ["O", 0.4144, 0.5308, 0.569], ["O", 0.5578, 0.4629, 0.3694], ["Hf", 0.1453, 0.2671, 0.0393], ["O", 0.9514, 0.1481, 0.7646], ["O", 0.2052, 0.4629, 0.9838], ["O", 0.9192, 0.2724, 0.2568], ["Hf", 0.1036, 0.5489, 0.1335], ["O", 0.1858, 0.0291, 0.7324], ["Ga", 0.4161, 0.3252, 0.8357], ["O", 0.0011, 0.6503, 0.0135], ["O", 0.6075, 0.9127, 0.2251], ["Ga", 0.8256, 0.653, 0.5231], ["O", 0.6985, 0.1733, 0.7476], ["Ga", 0.2815, 0.0431, 0.8782], ["O", 0.7155, 0.4529, 0.1629], ["O", 0.1899, 0.2423, 0.6112], ["O", 0.6555, 0.9642, 0.5536], ["O", 0.9873, 0.9863, 0.1514], ["O", 0.9481, 0.7764, 0.2492], ["O", 0.7917, 0.7858, 0.4469], ["Ga", 0.4118, 0.5139, 0.3073], ["Ga", 0.6583, 0.0608, 0.2923], ["Ga", 0.7025, 0.3454, 0.8123], ["Ga", 0.0641, 0.6375, 0.6525], ["O", 0.4651, 0.5228, 0.1528], ["Ga", 0.2911, 0.7766, 0.0382], ["O", 0.3223, 0.2603, 0.0358], ["O", 0.7973, 0.9864, 0.3355], ["Hf", 0.7716, 0.823, 0.2637], ["O", 0.3293, 0.0597, 0.2129], ["O", 0.8764, 0.1303, 0.5216], ["O", 0.3996, 0.826, 0.1579], ["Hf", 0.9751, 0.8252, 0.0625], ["Ga", 0.0824, 0.2927, 0.3046], ["O", 0.5714, 0.642, 0.7936], ["O", 0.1485, 0.3872, 0.1865], ["Ga", 0.1083, 0.1774, 0.7332], ["O", 0.5202, 0.0785, 0.0461], ["O", 0.2602, 0.634, 0.1175]]}, "run_times": ["r²SCAN and HSE06 on the channel's crystal in our DFT code (4 atoms): 11 s on 16 vCPUs (Intel Xeon).", "melt, quench and vibrations of the glass with PET-MAD, 6 runs (117 atoms): 2,492 to 3,789 s each on 4 vCPUs (AMD EPYC).", "r²SCAN relaxation of the glass in our DFT code, 6 runs (117 atoms): 137 to 521 s each on 16 vCPUs (AMD EPYC, Intel Xeon).", "levels of the glass in our DFT code, once with HSE06 and twice with dielectric-dependent PBE0, 6 runs (117 atoms): 489 to 868 s each on 16 vCPUs (AMD EPYC).", "melt and quench of the insulator on the channel with PET-MAD, 10 runs (294 atoms): 1,114 to 2,622 s each on 16 vCPUs (AMD EPYC).", "r²SCAN relaxation of the stack in our DFT code, 10 runs (384 atoms): 369 to 1,720 s each on 16 vCPUs (AMD EPYC, Intel Xeon)."]}